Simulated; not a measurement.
{"step": "IrCl(CO)3* + Si* → Ir(CO)3* + SiCl*", "face": "Ir(111)", "about": "Part of a network of reactions for the thermal atomic layer deposition of Ir on itself. The slab was cut from the crystal at rev-vdW-DF2's lattice (a = 3.859 Å), and is 11.1 Å thick, with its lowest 67% of atoms held. In rev-vdW-DF2's tests of this slab with Cl, CO and an adatom, a finer k-mesh than the energies' moved an energy of adsorption by up to 0.02 eV (1.0%), a wider cell (where the site was the same) by 0.05 eV (2.3%), and more held layers by 0.06 eV (2.9%), where the percentages are of those energies' mean size.", "method": "Plane-wave PAW DFT in our DFT code. rev-vdW-DF2 made the structures and vibrations, from starts that learned potentials proposed, and r²SCAN+rVV10, optB88-vdW and RPBE are single points on those structures. optB88-vdW is close kin to rev-vdW-DF2, so their agreement shows little, and RPBE has no dispersion, so it binds large fragments too weakly. A star marks what is adsorbed. Each fragment is alone in its cell on a clean face, where a film that grows is crowded and rough. Energies are electronic, with no zero-point energy unless they say so. The slab is Ir96, with its lowest 64 atoms held, in a cell of 1.03 nm² by 30 Å, with a dipole correction. Its k-mesh is 2×2 shifted for structures and 3×3 shifted for energies, which are extrapolated from a Gaussian smearing of 0.2 eV. Each energy had a search for lower electronic states. rev-vdW-DF2's also tested for a magnet, and the other methods have spin only where it found one. Wavenumbers are with the slab held still, so by the reduced mass the stretch of a bond to one of its atoms is too low, by up to about half where that atom is much the lighter. Reactants and products are each at their lowest found, and apart, from runs that aren't among those timed here. For a metal complex that any cycle doses, a whole silane, H2, O2, O3 and N2O, that is only among the forms in which it lands from the gas. Atoms count as bonded within 1.22 times the sum of their covalent radii plus 0.1 Å, and hollows of different stacking aren't told apart.", "search": "The learned potential PET-MAD began 18 scans and 40 guesses with the bonds half made, and refined the lowest, which it also tried at 24 other places. Another learned potential climbed from 32 copies of the lowest tops. DFT tried 4 of the lowest paths, and a lower one may exist. Moves between sites and conformers are taken to be faster than the step. One calculator jumped between all these structures, which is the likely cause of any warning on its trajectory's energy.", "known_errors": ["Against 15 barriers of small molecules on Ru, Rh, Ir and NiAl, derived from measurements (three are those of functionals that match molecular beams, one of them RPBE), the mean absolute error was 0.41 eV (46% of the mean size) in rev-vdW-DF2, 0.50 (55%) in r²SCAN+rVV10, 0.35 (39%) in optB88-vdW and 0.16 (18%) in RPBE. On average rev-vdW-DF2 put the 7 from the gas 0.56 eV (77%) too low, the 5 splittings on the surface 0.29 eV (31%) too low and the 3 recombinations 0.28 eV (22%) too high. In rev-vdW-DF2, 29 differences between them of over 0.2 eV (0.87 on average) were 58% off, and 86% had the right sign. So rev-vdW-DF2 missed our pass mark (0.2 eV and 25%, with differences under 50% off and 85% right in sign). RPBE met it. Trends between faces are barely tested. No measured case had a halogen, a precursor or a large ligand, or was on Mo or a silicide.", "In all 26 whole reactions that were checked against tabulated enthalpies (of metal halides, carbonyls and RuO₄), all four methods put the way from the gaseous precursor to the film too far uphill, by a mean 1.6 to 1.9 eV a molecule (47% to 57% of the mean size). Their spread doesn't show this error, and how it's shared among the steps is unknown.", "A random 162 steps were searched again on PET-MAD alone, about three times as hard and from another seed. In rev-vdW-DF2 its top was over 0.1 eV lower (about 14% of a typical barrier) in 24, and that much higher in 11. Only 10 of the lower ones were converged saddles that lead to the products, and those were at most 0.5 eV lower.", "As a test of the program alone, VASP made r²SCAN+rVV10 single points on the same structures for 1099 steps of smaller fragments without spin. Its barriers differed from our DFT code's by a mean 0.004 eV (0.6% of their mean size), and by at most 0.03."], "outcome": "The top is a saddle that was converged on DFT's forces, with a negative curvature along its mode. DFT relaxations from its two sides gave the structures before and after it. Those could stop at 0.05 eV/Å, so either may be a shelf and no true minimum.", "top_above_the_reactants_eV": {"rev-vdW-DF2": 0.37, "r²SCAN+rVV10": 0.55, "optB88-vdW": 0.36, "RPBE": 0.34, "range": "0.21 eV, 52% of their mean size (0.19 eV without RPBE)"}, "reaction_energy_eV": {"rev-vdW-DF2": -0.69, "r²SCAN+rVV10": -0.66, "optB88-vdW": -0.72, "RPBE": -1.29, "range": "0.63 eV, 75% of their mean size (0.06 eV without RPBE)", "signs": "agree"}, "rates": {"about": "By transition-state theory, at kT/h over the highest in free energy of the top and the two sides, with no tunnelling, diffusion or count of equivalent paths. Where two fragments meet, a constant is per site, and is to be multiplied by both coverages. The adsorbate's atoms vibrate harmonically on a rigid slab, with imaginary modes and those under 50 cm⁻¹ raised to that, which understates the entropy of what is loosely bound.", "°C": [200, 300, 400], "forward": {"rev-vdW-DF2_zero_point_change_to_the_top_eV": -0.02, "rev-vdW-DF2_prefactor_over_the_top_at_300_°C_per_s": "8.1e+12", "log10_rate_constant_per_s": {"rev-vdW-DF2": [9.2, 9.8, 10.3], "r²SCAN+rVV10": [7.2, 8.2, 8.9], "optB88-vdW": [9.3, 9.9, 10.4], "RPBE": [9.5, 10.1, 10.5], "range": [2.3, 1.9, 1.6], "range_without_RPBE": [2.1, 1.7, 1.5]}}, "backward": {"rev-vdW-DF2_zero_point_change_to_the_top_eV": -0.04, "rev-vdW-DF2_prefactor_over_the_top_at_300_°C_per_s": "1.2e+12", "log10_rate_constant_per_s": {"rev-vdW-DF2": [1.2, 3.1, 4.5], "r²SCAN+rVV10": [-0.5, 1.7, 3.3], "optB88-vdW": [1.0, 2.9, 4.3], "RPBE": [-5.0, -2.0, 0.1], "range": [6.2, 5.1, 4.4], "range_without_RPBE": [1.7, 1.4, 1.2]}}}, "in_rev-vdW-DF2": {"apart": {"IrCl(CO)3*": "Ir to 3 Ir; C to 1 Ir (×2); Cl to 1 Ir", "Si*": "Si to 3 Ir", "Ir(CO)3*": "Ir to 3 Ir; C to 1 Ir", "SiCl*": "Si to 3 Ir"}, "along_the_path": {"before": {"eV_against_the_top_on_the_structures_mesh": -0.09, "parting_Ir1–Cl8_Å": 2.67, "forming_Cl8–Si9_Å": 3.24, "bonded": "Ir to 3 Ir; C to 1 Ir (×2); Cl to 1 Ir; Si to 3 Ir"}, "top": {"eV_against_the_top_on_the_structures_mesh": 0.0, "parting_Ir1–Cl8_Å": 3.27, "forming_Cl8–Si9_Å": 2.57, "bonded": "Ir to 3 Ir; C to 1 Ir (×2); Cl to 1 Ir; Si to 3 Ir"}, "after": {"eV_against_the_top_on_the_structures_mesh": -0.99, "parting_Ir1–Cl8_Å": 4.33, "forming_Cl8–Si9_Å": 2.04, "bonded": "Ir to 3 Ir; C to 1 Ir (×2); Si to 3 Ir"}}, "at_the_top": {"bonds_to_the_slab_Å": {"Ir1–Ir(s)": [2.62, 2.76, 2.77], "C4–Ir(s)": [2.03], "C6–Ir(s)": [2.03], "Cl8–Ir(s)": [2.42], "Si9–Ir(s)": [2.35, 2.35, 2.71]}, "own_bonds_Å": {"Ir1–C2": 1.88, "C2–O3": 1.15, "Ir1–C4": 2.0, "C4–O5": 1.18, "Ir1–C6": 2.02, "C6–O7": 1.18, "Cl8–Si9": 2.57}, "bader_charge_e": 0.4, "bader_charges_e": {"Ir1": 0.42, "C2": 0.94, "O3": -1.07, "C4": 0.82, "O5": -1.08, "C6": 0.84, "O7": -1.07, "Cl8": -0.43, "Si9": 1.03}, "work_function_eV": {"clean": 5.75, "with_it": 6.01}, "d_band_centre_of_the_bonded_atoms_when_clean_eV": -2.13, "largest_move_of_a_slab_atom_Å": 0.19, "wavenumbers_cm-1": "75i 38 51 59 68 76 77 88 107 129 223 228 232 233 324 382 399 408 414 442 465 481 488 515 1778 1800 2002", "structure_Å": "Ir1 0.00 0.00 2.26; C2 0.05 -0.66 4.01; O3 0.09 -1.10 5.08; C4 1.59 1.20 2.17; O5 2.28 1.72 2.98; C6 -1.49 1.36 2.19; O7 -2.07 2.00 3.00; Cl8 -2.88 -1.51 2.49; Si9 -2.75 -4.01 1.88; Ir(s) 1.41 1.11 0.15; Ir(s) -0.01 -1.33 0.00; Ir(s) -1.43 1.12 0.17; Ir(s) -2.78 -1.29 0.09; Ir(s) -2.74 -5.99 0.03; Ir(s) -4.18 -3.68 0.04; Ir(s) -1.32 -3.68 0.05"}}, "run_times": ["a search for a fragment's poses with the learned potential PET-MAD (104 atoms): 757 s on 16 vCPUs (AMD EPYC).", "a search for a step's saddles with the learned potential PET-MAD (105 atoms): 1,542 s on 16 vCPUs (AMD EPYC).", "rev-vdW-DF2 search for a saddle and its ends in our DFT code, with the learned potential PET-MAD choosing the steps, 2 runs (105 atoms): 612 to 1,032 s each on 16 vCPUs (AMD EPYC).", "rev-vdW-DF2 relaxation of a slab in our DFT code (96 atoms): 58 s on 16 vCPUs (AMD EPYC).", "rev-vdW-DF2 single point on a slab in our DFT code, with a search for lower electronic states, 3 runs (96 to 105 atoms): 37 to 508 s each on 16 vCPUs (AMD EPYC).", "r²SCAN+rVV10 single point on a slab in our DFT code, with a search for lower electronic states, 2 runs (96 to 105 atoms): 257 to 276 s each on 16 vCPUs (AMD EPYC).", "optB88-vdW single point on a slab in our DFT code, with a search for lower electronic states, 2 runs (96 to 105 atoms): 70 to 94 s each on 16 vCPUs (AMD EPYC).", "RPBE single point on a slab in our DFT code, with a search for lower electronic states, 2 runs (96 to 105 atoms): 52 to 138 s each on 16 vCPUs (AMD EPYC).", "searches for saddles and their ends with a learned potential, and not DFT (105 atoms): 12 s on one shared H100.", "rev-vdW-DF2 force constants of an adsorbate by finite differences in our DFT code, 2 runs (105 atoms): 812 to 863 s each on 16 vCPUs (AMD EPYC)."]}